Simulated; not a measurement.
{"formula": "Ba2Pt3ZnGa4", "space_group": "P-4m2", "property": "relaxed structure and formation energy", "method": {"name": "r²SCAN", "program": "our DFT code", "known_error": "On alloys and other crystals with few anions or none in our tests, it missed measured formation enthalpies by 0.05 eV per atom and volumes by 1.5% on average. Its competing phases and elements may have used any of our builds. Put on one zero, their energies agreed within 0.13 meV per atom in nine of ten, but about one magnetic run in fifty ended in another state."}, "notes": ["A learned potential took the relaxation's first steps, and DFT finished it. No distortion of lower symmetry was looked for, except any that an order of spins or orbitals brings, so the crystal may be unstable against one.", "The values with spin–orbit coupling rest on a further run, with no atom moved. All the others leave it out. In our tests on six compounds, our DFT code and VASP differed by 0.01 eV per atom on average in the coupling's effect on the formation energy.", "The hull is built from a list of measured and predicted phases of these elements, in the same method. Most of those were relaxed by a learned potential and then loosely by DFT, which in a few left the potential's cell as it was.", "In our tests the cohesive energies of 22 transition metals missed by 0.4 eV per atom on average, and a compound carries its elements' errors in proportion.", "The states at the Fermi level are averaged over about 0.1 eV.", "A label such as Pt1 counts that element's sites, in the structure's order.", "The formation energy is relative to bcc Ba, fcc Pt, hcp Zn and α-Ga.", "Our list of phases has no other structure of this formula, so none was compared."], "structure": {"cell": {"a": 4.496, "c": 10.497}, "sites": [["Ba", "2g", 0, 0.5, 0.2487], ["Pt", "1a", 0, 0, 0], ["Pt", "2g", 0, 0.5, 0.6223], ["Zn", "1b", 0.5, 0.5, 0], ["Ga", "1c", 0.5, 0.5, 0.5], ["Ga", "1d", 0, 0, 0.5], ["Ga", "2g", 0, 0.5, 0.8761]], "relaxed_in": "r²SCAN", "before_relaxation": {"source": "a calculated one from the Alexandria database", "space_group": "P-4m2", "cell": {"a": 4.515, "c": 10.708}, "sites": [["Ba", "2g", 0, 0.5, 0.2499], ["Pt", "1a", 0, 0, 0], ["Pt", "2g", 0, 0.5, 0.6229], ["Zn", "1b", 0.5, 0.5, 0], ["Ga", "1c", 0.5, 0.5, 0.5], ["Ga", "1d", 0, 0, 0.5], ["Ga", "2g", 0, 0.5, 0.8748]]}}, "values": {"formation_energy_eV_per_atom": -0.75, "energy_above_hull_meV_per_atom": 43, "cohesive_energy_eV_per_atom": 4.14, "band_gap_eV": 0.0, "states_at_fermi_level_per_eV_per_atom": 0.51, "unenhanced_sommerfeld_coefficient_mJ_per_K2_per_mol_of_atoms": 1.2, "density_g_per_cm3": 9.42, "volume_Å3_per_atom": 21.22, "magnetic_order": "none", "formation_energy_with_spin_orbit_eV_per_atom": -0.731, "band_gap_with_spin_orbit_eV": 0.0, "states_at_fermi_level_with_spin_orbit_per_eV_per_atom": 0.51, "dimensions_of_bonding": 3, "is_polar": false, "nearest_neighbours_Å": {"Pt–Ga": 2.59, "Zn–Ga": 2.6, "Ba–Ga": 3.44}, "neighbours": {"Ba": "8 Ga (4 at 3.44 and 4 at 3.47 Å), 6 Pt (2 at 3.45 and 4 at 3.46 Å) and 2 Zn at 3.45 Å", "Pt1": "4 Ga at 2.60 Å, 4 Zn at 3.18 Å and 4 Ba at 3.45 Å", "Pt2": "5 Ga (4 at 2.59 and 1 at 2.66 Å) and 4 Ba at 3.46 Å", "Zn": "4 Ga at 2.60 Å, 4 Pt at 3.18 Å and 4 Ba at 3.45 Å [distorted cuboctahedron]", "Ga1 and Ga2": "4 Pt at 2.59 Å, 4 Ga at 3.18 Å and 4 Ba at 3.47 Å", "Ga3": "3 Pt (2 at 2.60 and 1 at 2.66 Å), 2 Zn at 2.60 Å and 4 Ba at 3.44 Å"}, "lowest_mixture_of_other_formulas": [{"formula": "BaPt2Ga2", "space_group": "P2_1/c", "share_of_atoms": 0.663, "formation_energy_eV_per_atom": -0.92, "structure_is_from": "the Materials Project"}, {"formula": "BaGa4", "space_group": "I4/mmm", "share_of_atoms": 0.125, "formation_energy_eV_per_atom": -0.509, "structure_is_from": "the Materials Project"}, {"formula": "BaZn13", "space_group": "Fm-3c", "share_of_atoms": 0.108, "formation_energy_eV_per_atom": -0.216, "structure_is_from": "the Materials Project"}, {"formula": "BaPtGa", "space_group": "P2_13", "share_of_atoms": 0.104, "formation_energy_eV_per_atom": -0.92, "structure_is_from": "OQMD"}], "energy_above_that_mixture_meV_per_atom": 43}, "notes_on_the_results": {"notes": ["No lower state came from starting with parallel spins."]}, "run_times": {"relaxation_and_ground_state": ["The learned potential PET-MAD, first guess at the structure, which DFT may not use (10 atoms): 18 s on 4 vCPUs (AMD EPYC).", "Our DFT code, r²SCAN single point, 5 runs (10 atoms): from 10 s (144 k-points, light settings) to 27 s (75 k-points, spin-polarised) on 4 vCPUs (AMD EPYC), summing to 1.7 min.", "Our DFT code, r²SCAN relaxation, 2 runs (10 atoms, 5 steps): 13 s (196 k-points) and 18 s (432 k-points) on 16 vCPUs (AMD EPYC).", "Our DFT code, r²SCAN single point with band energies (10 atoms, 216 k-points, bands at 121 k-points): 17 s on 16 vCPUs (AMD EPYC).", "Our DFT code, r²SCAN single point with density of states (10 atoms, 147 k-points, 1,176-point k-mesh for the density of states): 13 s on 16 vCPUs (AMD EPYC).", "Our DFT code, r²SCAN+SOC single point with density of states (10 atoms, 147 k-points, 1,176-point k-mesh for the density of states): 1.7 min on 16 vCPUs (Intel Xeon).", "Together these used 52 vCPU-minutes."]}}